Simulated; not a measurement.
{"formula": "Sr4PdGa", "space_group": "C2/c", "property": "magnetic ground state among collinear orders", "method": {"name": "r²SCAN", "program": "dft", "known_error": "On metals with no moment on V to Ni or in an f shell in our tests, it told rightly whether a magnet has a net moment or is an antiferromagnet in 4 of 7, gave moments to 7 of 18 that have no magnetic order, and made weak magnets' moments several times too large. Its competing phases and elements may have used any of our builds. Put on one zero, their energies agreed within 0.13 meV per atom in nine of ten, but about one magnetic run in fifty ended in another state."}, "notes": ["The moments are spins alone, and a site's is that within a sphere whose radius is about 0.4 of its atom's shortest bond.", "The polarisation is averaged over about 0.1 eV."], "caution": "Some of these results are doubtful; see the notes after them.", "values": {"magnetic_order": "ferromagnetic", "kind_of_order_is_decided_in_this_method": true, "net_moment_μB_per_formula_unit": 0.52, "magnetisation_T": 0.027, "site_moments_μB": {"Ga": 0.04}, "spin_polarisation_at_fermi_level_percent": 9, "list_of_orders": [{"order": "parallel spins", "energy_meV_per_magnetic_atom": 0}, {"order": "no moments", "energy_meV_per_magnetic_atom": 7.0}]}, "structure": {"cell": {"a": 10.026, "b": 14.69, "c": 7.198, "beta": 123.77}, "sites": [["Sr", "8f", 0.124, 0.1786, 0.0904], ["Sr", "8f", 0.205, 0.4434, 0.2692], ["Pd", "4e", 0, 0.005, 0.25], ["Ga", "4e", 0, 0.6357, 0.25]], "relaxed_in": "r²SCAN", "starting_structure": "a calculated one from the Alexandria database"}, "ground_state": {"method": "r²SCAN", "program": "dft", "energy_above_hull_meV_per_atom": 52}, "notes_on_the_results": {"notes": ["By their coarse meshes of k-points, the list's energies can be several meV off.", "DFT often gives a metal weak moments that the real one lacks, so this one's may not be real.", "This is the lowest state found from seven collinear starts. The list's distances and energies, per magnetic atom, are from rougher runs with fewer k-points, on the structure relaxed from parallel spins. With the two compared states relaxed and with the full k-points, the best other state lies 6.6 meV per magnetic atom higher. Most of the moment lies outside the spheres of the atoms that count as magnetic, so these energies aren't couplings between those atoms' spins. The atoms that count as magnetic here are half of the Sr and all of the Ga."]}}